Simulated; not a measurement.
{"formula": "Ba3Ho2P4S16", "space_group": "Pbcn", "property": "relaxed structure and ground state", "method": {"name": "rev-vdW-DF2", "program": "VASP 6.6.1", "in_general": "The crystal is relaxed with density functional theory in VASP, a plane-wave PAW code, using rev-vdW-DF2, a nonlocal van der Waals functional, with spin. DFT starts from a learned potential's guess (PET-MAD or PET-OMat) where that lies near the starting structure, and from the starting structure too where the guess goes far. A few collinear magnetic orders are tried wherever a moment survives, and the relaxation keeps the starting symmetry unless such an order lowers it. All this is at 0 K, for perfectly ordered crystals, without zero-point energy, spin–orbit coupling or a Hubbard U. VASP gives the energies, forces and stresses, and our own optimiser moves the atoms and the cell, with the stress corrected for the finite cutoff.", "caveats": ["Holding 4f in the core can leave false steps in formation energy against La and Lu, which keep it in the valence. We haven't measured them in rev-vdW-DF2. A frozen 4f shell overstates the lanthanides' contraction. In our r²SCAN tests against measured cells, insulators' volumes were typically 2% too large with Pr or Nd and 1 to 2% too small with Dy to Tm, against 0.5% too large with Y, La or Lu.", "Our PAW files hold the 4f electrons of Ho in the core, as those of a trivalent ion, so its 4f moments and levels are left out unless a method treats that shell by name."]}, "notes": ["Ho is calculated as trivalent, with its 4f electrons held in the core, so their moment and levels are left out.", "Holding 4f in the core can leave false steps in formation energy against La and Lu, which keep it in the valence. We haven't measured them in rev-vdW-DF2. A frozen 4f shell overstates the lanthanides' contraction. In our r²SCAN tests against measured cells, insulators' volumes were typically 2% too large with Pr or Nd and 1 to 2% too small with Dy to Tm, against 0.5% too large with Y, La or Lu."], "values": {"volume_Å3_per_atom": 24.45, "density_g_per_cm3": 3.75, "formation_energy_eV_per_atom": -1.249, "band_gap_eV": 2.24, "least_direct_gap_eV": 2.25, "magnetic_order_without_4f_moments": "none"}, "structure": {"cell": {"a": 19.03, "b": 10.22, "c": 12.572}, "sites": [["Ba", "4c", 0, 0.1186, 0.25], ["Ba", "8d", 0.2277, 0.2142, 0.6133], ["Ho", "8d", 0.0737, 0.3711, 0.8878], ["P", "8d", 0.103, 0.4948, 0.14], ["P", "8d", 0.1308, 0.0586, 0.9532], ["S", "8d", 0.0148, 0.3865, 0.0988], ["S", "8d", 0.0304, 0.1185, 0.9155], ["S", "8d", 0.0687, 0.3172, 0.6699], ["S", "8d", 0.1466, 0.0668, 0.1171], ["S", "8d", 0.1499, 0.1232, 0.3954], ["S", "8d", 0.1531, 0.4332, 0.2722], ["S", "8d", 0.1696, 0.4956, 0.5131], ["S", "8d", 0.193, 0.2068, 0.8874]], "relaxed_in": "rev-vdW-DF2", "starting_structure": "a measured one from the Crystallography Open Database", "before_relaxation": {"space_group": "Pbcn", "cell": {"a": 19.088, "b": 10.248, "c": 12.565}, "sites": [["Ba", "4c", 0, 0.1194, 0.25], ["Ba", "8d", 0.2275, 0.2105, 0.6114], ["Ho", "8d", 0.0733, 0.372, 0.8869], ["P", "8d", 0.1023, 0.4949, 0.1396], ["P", "8d", 0.131, 0.0621, 0.9515], ["S", "8d", 0.0157, 0.3869, 0.0988], ["S", "8d", 0.0315, 0.1194, 0.9145], ["S", "8d", 0.0691, 0.3194, 0.6691], ["S", "8d", 0.1469, 0.0697, 0.113], ["S", "8d", 0.1502, 0.1173, 0.3942], ["S", "8d", 0.1522, 0.4328, 0.2698], ["S", "8d", 0.1677, 0.494, 0.5137], ["S", "8d", 0.1921, 0.2078, 0.8853]]}}, "measured": ["The calculation began from the structure of COD 4000673 (Klawitter et al., Chemistry of Materials, 2005, doi:10.1021/cm051860n)."], "notes_on_the_results": {"notes": ["Relaxed Ba₃Ho₂P₄S₁₆: space group Pbcn, 100 atoms in the primitive cell, 24.45 Å³ per atom, 3.75 g/cm³", "Neighbours: Ba1 has 8 S at 3.25 to 3.39 Å [distorted BaS₈ cube]. Ba2 has 9 S at 3.22 to 3.51 Å. Ho has 8 S at 2.73 to 3.00 Å. P1 and P2 have 4 S at 2.02 to 2.09 Å. S1 and S3 have 1 P at 2.06 to 2.08 Å, 2 Ho at 2.80 to 3.00 Å and 1 Ba at 3.28 to 3.34 Å. S2 and S6 have 1 P at 2.02 to 2.06 Å, 1 Ho at 2.73 to 2.90 Å and 1 Ba at 3.25 to 3.38 Å. S4 has 1 P at 2.08 Å and 3 Ba (1 at 3.26, 1 at 3.28 and 1 at 3.29 Å). S5 has 1 P at 2.03 Å and 2 Ba at 3.25 and 3.39 Å. S7 and S8 have 1 P at 2.04 to 2.09 Å, 1 Ho at 2.77 to 2.82 Å and 2 Ba at 3.22 to 3.51 Å. The shortest Ba–P distance is 3.82 Å.", "Formation energy: −1.249 eV per atom, from bcc Ba (space group Im-3m), hcp Ho (space group P6_3/mmc), black P (space group Cmce; measured enthalpies usually start from red P or else from white P, which lies higher) and orthorhombic S₈ (space group Fddd).", "Magnetism: no moments survive from a start with parallel spins. Ho's 4f moment is left out, since its 4f electrons are held in the core.", "Band gap (rev-vdW-DF2): 2.24 eV, indirect, from Γ to a point near k = (0.03, 0.22, 0.21). At their nearest, the two edges' k-points lie 0.17 Å⁻¹ apart. The least direct gap is 2.25 eV, at a point near k = (0, 0, 0.17). Here k is in the reciprocal axes of the conventional cell."]}, "run_times": {"this_calculation": ["The learned potential PET-OMat, first guess at the structure, which DFT may not use (100 atoms): 23 s on 4 vCPUs (AMD EPYC).", "VASP, rev-vdW-DF2 single point, 2 runs (100 atoms): 23 min (4 k-points, spin-polarised, light settings) and 32 min (12 k-points) on 32 vCPUs.", "The learned potential PET-OMat, finite-difference Hessian to precondition DFT's relaxation (100 atoms): 23 s on 4 vCPUs (AMD EPYC).", "VASP, rev-vdW-DF2 relaxation (100 atoms, 4 k-points, 4 steps): 67 min on 32 vCPUs (AMD EPYC).", "VASP, rev-vdW-DF2 single point with band energies (100 atoms, 4 k-points, bands at 65 k-points): 3.0 h on 32 vCPUs (Intel Xeon).", "Together these used 160 vCPU-hours."]}}